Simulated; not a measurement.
{"formula": "Li2ZnN2H2", "space_group": "Pbcn", "property": "electric field gradients and quadrupole couplings", "method": {"name": "r²SCAN", "program": "dft", "known_error": "In our tests on 74 crystals, 83 quadrupole couplings of various elements lay typically 10% from the measured ones, and within 25% four times in five, though small ones can be far off."}, "notes": ["The gradients are for atoms at rest. Vzz is the tensor's principal value of largest size. A coupling is the size of eQVzz/h, for the isotope's tabulated quadrupole moment Q (Stone, IAEA, INDC(NDS)-0833, 2021). A site's number counts its element's sites in the structure's order.", "Our tests had no ²H, and no ¹⁴N in a molecule. Where water or a CH₃, NH₃ or NH₄ group turns, a measured coupling is an average, and can be far smaller.", "The remaining notes are on the crystal's structure and ground state.", "The gap in r²SCAN is typically 20 to 30% too narrow, by our tests."], "caution": "Some of these results are doubtful; see the notes after them.", "structure": {"cell": {"a": 4.942, "b": 9.539, "c": 5.039}, "sites": [["Li", "4c", 0, 0.0058, 0.25], ["Li", "4c", 0, 0.25, 0.25], ["Zn", "4c", 0, 0.7366, 0.25], ["N", "8d", 0.2314, 0.1377, 0.0049], ["H", "8d", 0.1546, 0.4413, 0.4247]], "relaxed_in": "r²SCAN", "starting_structure": "a guess, made by putting other elements into another crystal's structure, and relaxing or resizing it with learned potentials"}, "values": {"sites": {"Li1": {"Vzz_1e21_V_per_m2": 0.169, "asymmetry": 0.58, "isotope": "7Li", "quadrupole_coupling_size_MHz": 0.164, "highest_NQR_line_MHz": 0.086}, "Li2": {"Vzz_1e21_V_per_m2": -0.076, "asymmetry": 0.3, "isotope": "7Li", "quadrupole_coupling_size_MHz": 0.074, "highest_NQR_line_MHz": 0.037}, "Zn": {"Vzz_1e21_V_per_m2": -3.95, "asymmetry": 0.0, "isotope": "67Zn", "quadrupole_coupling_size_MHz": 11.6, "highest_NQR_line_MHz": 3.49}, "N": {"Vzz_1e21_V_per_m2": 4.95, "asymmetry": 0.99, "isotope": "14N", "quadrupole_coupling_size_MHz": 2.44, "highest_NQR_line_MHz": 2.44}, "H": {"Vzz_1e21_V_per_m2": 3.7, "asymmetry": 0.05, "isotope": "2H", "quadrupole_coupling_size_MHz": 0.256, "highest_NQR_line_MHz": 0.195}}}, "ground_state": {"method": "r²SCAN", "program": "dft", "energy_above_hull_meV_per_atom": 0, "magnetic_order": "none"}, "notes_on_the_results": {"notes": ["By Löwdin's projections, N's p orbital along the axis of Vzz holds 1.38 electrons, and the two across it 1.72 each on average. These counts move charge from anions to cations, so they compare only between sites with like neighbours, and to about 0.03 electron. In our tests such counts followed large changes of a gradient, but not always those of about 10%.", "Where the asymmetry is near 1, Vzz's sign and axis say little."]}, "run_times": {"this_property": ["r²SCAN single point with electric field gradients (28 atoms, 180 k-points): 3 s on 16 vCPUs (AMD EPYC).", "r²SCAN single point (28 atoms, 180 k-points): 5 s on 16 vCPUs (AMD EPYC).", "Together these used 2.1 vCPU-minutes."]}}